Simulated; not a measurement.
{"formula": "ScCuSn", "space_group": "P6_3mc", "property": "band gap", "method": {"name": "HSE06, without phonons or spin–orbit coupling, but for the values that name the coupling", "program": "dft", "known_error": "In our tests HSE06 closed several narrow gaps, of up to 0.3 eV, and an optical one of 0.75 eV. A zero can also be false where the real crystal has a lower symmetry."}, "values": {"band_gap_eV": 0.0, "band_gap_with_spin_orbit_eV": 0.0}, "structure": {"cell": {"a": 4.379, "c": 6.893}, "sites": [["Sc", "2a", 0, 0, 0], ["Cu", "2b", "1/3", "2/3", 0.1644], ["Sn", "2b", "1/3", "2/3", 0.7684]], "relaxed_in": "r²SCAN", "starting_structure": "a calculated one from the Materials Project"}, "ground_state": {"method": "r²SCAN", "program": "dft", "energy_above_hull_meV_per_atom": 18, "band_gap_eV": 0.0, "band_gap_with_spin_orbit_eV": 0.0, "magnetic_order": "none"}, "notes_on_the_results": {"notes": ["When HSE06 is made self-consistent with spin–orbit coupling, any gap is still under 0.05 eV.", "The remaining notes are on the crystal's structure and ground state.", "The crystal lies 18 meV per atom above another structure of this formula, one built by analogy with a form of ScAuSn, in space group F-43m."]}, "run_times": {"this_property": ["HSE06 single point with band energies (6 atoms, 144 k-points, bands at 1 k-point): 13 s on 16 vCPUs (Intel Xeon 6975P-C).", "HSE06+SOC single point with band energies (6 atoms, 144 k-points, bands at 1 k-point): 96 s on 16 vCPUs (AMD EPYC).", "Together these used 29 vCPU-minutes."]}}